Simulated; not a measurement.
{"material": "amorphous In₇₄Ga₂₆ oxide", "nominal_atomic_percent": {"Ga": 10.4, "In": 29.6, "O": 60.0}, "how_its_cells_were_made": "The learned potential PET-MAD-S 1.6 cooled 6 melts of about 100 atoms (starting temperature 3300 to 4000 K) at 73 to 240 K/ps, with its pressure corrected to DFT's, to 45% of their starting temperature, and then to 300 K in a few ps. VASP, in r²SCAN+rVV10 without spin, then relaxed each glass's atoms and volume at 0 K. Springs kept the hot anions from pairing. So fast a quench leaves more disorder than a real glass has, and the composition may really crystallise or unmix.", "cell": "Number 3 of 6. One cell's values scatter about the glass's.", "atoms_in_the_cell": {"Ga": 10, "In": 30, "O": 60}, "structure": {"method": "A learned potential's quench, last relaxed in r²SCAN+rVV10 by our DFT code.", "cubic_cell_side_angstrom": 11.047, "positions_angstrom": {"Ga": [[3.01, 7.19, 0.01], [6.58, 3.09, 4.1], [1.94, 5.37, 5.04], [9.18, 4.37, 4.82], [3.58, 10.72, 6.44], [3.26, 7.69, 3.2], [1.28, 1.09, 7.94], [7.6, 0.11, 3.27], [10.15, 4.07, 10.76], [9.7, 1.01, 6.0]], "In": [[1.78, 1.3, 0.7], [8.45, 4.88, 1.97], [8.98, 10.43, 8.65], [6.78, 8.06, 2.67], [4.97, 5.45, 9.14], [10.1, 3.68, 7.7], [7.15, 2.77, 9.79], [10.81, 7.2, 3.56], [4.77, 2.57, 1.02], [4.12, 3.38, 6.74], [4.16, 1.09, 9.15], [5.27, 5.35, 1.8], [2.98, 2.39, 3.81], [5.56, 8.54, 8.42], [5.33, 6.7, 5.44], [1.1, 9.5, 9.59], [8.57, 8.83, 5.74], [2.41, 7.69, 6.93], [1.83, 3.95, 9.6], [7.75, 7.58, 10.51], [1.0, 10.05, 4.63], [10.47, 6.87, 7.89], [4.44, 10.79, 3.39], [1.48, 4.46, 1.76], [0.08, 6.97, 0.14], [9.96, 9.9, 1.26], [10.39, 1.69, 2.81], [6.38, 1.03, 6.3], [7.46, 5.46, 7.15], [7.1, 10.93, 0.22]], "O": [[2.72, 0.34, 4.55], [4.76, 8.79, 3.18], [4.4, 7.92, 6.86], [2.54, 3.71, 5.38], [1.07, 5.57, 3.46], [3.33, 4.48, 8.37], [8.26, 0.95, 9.85], [9.12, 5.95, 3.75], [10.46, 0.39, 4.46], [1.66, 8.51, 3.39], [1.21, 2.61, 2.69], [4.47, 10.35, 8.17], [8.8, 0.5, 1.91], [7.13, 6.41, 1.17], [5.6, 2.18, 7.88], [6.71, 6.62, 8.91], [7.39, 4.22, 5.27], [9.9, 2.83, 5.83], [9.39, 8.65, 7.62], [10.71, 0.37, 7.46], [3.33, 6.61, 4.74], [5.37, 5.13, 6.93], [9.52, 5.45, 6.61], [3.17, 2.4, 10.54], [1.92, 5.63, 11.02], [5.99, 6.33, 3.53], [7.08, 9.43, 9.52], [7.48, 1.46, 4.51], [8.09, 3.76, 8.28], [6.39, 3.56, 2.34], [3.01, 1.34, 7.23], [9.23, 3.34, 3.2], [9.58, 7.01, 9.87], [1.68, 8.42, 0.24], [3.54, 1.14, 2.03], [3.76, 6.82, 1.64], [10.49, 5.22, 1.16], [7.13, 7.41, 6.23], [1.89, 0.32, 9.59], [5.15, 10.66, 5.46], [4.97, 2.5, 4.89], [4.23, 7.35, 9.76], [8.21, 0.01, 6.66], [1.07, 6.25, 6.39], [5.52, 4.24, 10.79], [10.87, 4.9, 9.25], [5.7, 1.34, 10.64], [0.6, 3.02, 0.1], [0.47, 0.14, 1.75], [6.11, 0.2, 2.19], [10.2, 7.95, 1.74], [1.21, 7.71, 8.65], [0.86, 2.81, 8.13], [7.73, 9.44, 3.93], [2.02, 9.71, 6.52], [3.59, 3.97, 2.21], [10.5, 8.62, 5.0], [8.47, 3.66, 0.17], [7.73, 9.09, 1.04], [10.24, 9.87, 10.25]]}}, "density": {"method": "The volume that VASP's r²SCAN+rVV10 gave after the learned potential's quench.", "known_error": "It was 4% from the measured density (root mean square) in 45 oxide glasses and dense films.", "g_per_cm3": 6.28}, "thermal_conductivity": {"method": "Calculated by the harmonic theory of Allen and Feldman, in r²SCAN+rVV10 without spin, by our plane-wave PAW DFT code. That relaxed the cell's atoms again at its volume, to 0.003 eV/Å, and found its force constants by perturbation theory, at 500 eV and Γ. They were interpolated to 4×4×4 wavevectors, with the long-ranged forces of the Born charges. A mode's diffusivity sums its couplings to the others by the heat flux, and we gave that sum's delta function a Gaussian's standard deviation of 0.96 meV, which is four spacings of the lower half of the modes. The modes have Bose–Einstein statistics, and the structure is frozen at every temperature. Anharmonicity, the long free paths of sound waves, any electrons' heat and a film's interfaces are left out.", "known_error": "It usually reads low, and it failed its check on films. For about 55 bulk oxide glasses at room temperature, it gave a median 0.8 of the measured value, and 0.65 to 1.1 for eight in ten. About a quarter of those were measured as diffusivities, which we multiplied by our own heat capacities. For 19 oxide and nitride films the median was 0.8 too, but that range was 0.5 to 1.6, and it predicted the changes between one laboratory's films no better than assuming none. In–Zn and In–Ga–Zn oxides read 0.45 to 0.75, and no oxide of Hf or Zr could be checked. Other temperatures are nearly unchecked, and the cold values can be much lower still, as Si₃N₄'s was at 100 K.", "at_300_k_w_per_m_k": 0.74, "along_x_y_and_z_at_300_k_w_per_m_k": [0.722, 0.715, 0.784], "by_temperature_w_per_m_k": {"100 K": 0.443, "150 K": 0.565, "200 K": 0.646, "250 K": 0.702, "300 K": 0.74, "400 K": 0.787, "500 K": 0.812, "600 K": 0.827}}, "dielectric_response": {"method": "Perturbation theory in r²SCAN+rVV10 by our DFT code, on a shifted 2×2×2 mesh, with the ions' part from the harmonic modes at Γ. One soft mode can dominate that part in a cell.", "known_error": "These weren't themselves checked against measurements. In 356 oxide cells both constants were a median 2% above those of a method in VASP, whose static constant erred by about 25% against measured oxides. That one was 1.6 to 1.8 times too high for five of nine films with much La or Zr, and only 0.4 to 0.6 of the four highest measured constants, those of Nb₂O₅, SrTa₂O₆, LaLuO₃ and a bismuth borate.", "electronic_dielectric_constant": 4.2, "static_dielectric_constant": 13.6, "mean_born_charges_e": {"Ga": 2.85, "In": 3.22, "O": -2.08}}, "notes_on_the_results": {"remarks": ["2 of the 6 melts showed Bragg peaks at first, and ended amorphous only when cooled again, faster."]}, "run_times": ["r²SCAN+rVV10 relaxation, perturbation theory with a field and Allen–Feldman sums in our DFT code (100 atoms): 671 s on 16 vCPUs (AMD EPYC)."]}